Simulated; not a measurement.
{"formula": "K2P2S6", "space_group": "Immm", "property": "effective masses", "method": {"name": "r²SCAN+rVV10 without spin–orbit coupling or phonons, as the bare bands' conductivity masses, averaged over each edge's carriers at 300 K", "program": "The DFT code and BoltzTraP2 26.3.1", "known_error": "In our tests against HSE06 with spin–orbit coupling, r²SCAN's mean masses were 8% off for the electrons of 12 semiconductors and 13% off for the holes of nine, which were mostly too light."}, "notes": ["A carrier's mass is the harmonic mean over directions.", "The distance to the next band is the least at one k-point, among the states within 0.1 eV of the edge.", "Coordinates of k are in the reciprocal axes of the conventional cell.", "The remaining notes are on the crystal's structure and ground state.", "The gap in r²SCAN+rVV10 is typically 20 to 30% too narrow, by our tests."], "structure": {"cell": {"a": 6.828, "b": 8.12, "c": 9.082}, "sites": [["K", "4g", 0, 0.2581, 0], ["P", "4i", 0, 0, 0.3383], ["S", "4h", 0, 0.1926, 0.5], ["S", "8m", 0.2478, 0, 0.2267]], "relaxed_in": "r²SCAN+rVV10", "starting_structure": "a calculated one from the Materials Project"}, "values": {"electron_mass_mₑ": 0.76, "electron_masses_by_direction_mₑ": {"along c": 0.53, "along a": 0.61, "along b": 2.3}, "electron_density_of_states_mass_mₑ": 1.7, "effective_density_of_conduction_states_at_300_K_per_cm3": 5.6e+19, "conduction_bottom_at": "zone-boundary point k = (0, 0.5, 0.5)", "distance_to_the_next_conduction_band_eV": 0.72, "hole_mass_mₑ": 1.0, "hole_masses_by_direction_mₑ": {"along a": 0.52, "along c": 1.1, "along b": 11}, "hole_density_of_states_mass_mₑ": 3.2, "effective_density_of_valence_states_at_300_K_per_cm3": 1.4e+20, "valence_top_at": "near k = (0, 0, 0.33)", "distance_to_the_next_valence_band_eV": 0.14}, "ground_state": {"method": "r²SCAN+rVV10", "program": "dft", "energy_above_hull_meV_per_atom": 0, "magnetic_order": "none"}, "run_times": {"this_property": ["r²SCAN+rVV10 single point with band energies (10 atoms, 45 k-points, bands at 46 k-points): 9 s on 4 vCPUs (AMD EPYC).", "r²SCAN+rVV10 single point with band energies, 4 runs (10 atoms, 45 k-points): from 8 s (bands at 166 k-points) to 10 s (bands at 320 k-points) on 16 vCPUs (AMD EPYC), summing to 36 s.", "BoltzTraP2, band interpolation and Boltzmann transport (10 atoms, 5 bands, 439 irreducible k-points): 6 s on 4 vCPUs (AMD EPYC).", "Together these used 11 vCPU-minutes."]}}